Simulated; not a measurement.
{"formula": "C10H24CdCl2N4S2", "space_group": "P-1", "property": "band gap under pressure", "method": {"name": "r²SCAN+rVV10, from cells of slightly less and more volume with the shape and atoms relaxed, at 0 K", "program": "dft", "known_error": "In our tests of r²SCAN on nine mostly stiff crystals without moments, the gap's dE/d ln V was on average 1.0 eV from the measured one and its dE/dP 7 meV per GPa, though a soft crystal's error per GPa can be many times that."}, "notes": ["Its molecules, chains or layers are only weakly bound to one another, so the modulus, and any slope per GPa, is rough.", "The remaining notes are on the crystal's structure and ground state.", "The gap in r²SCAN+rVV10 is typically 20 to 30% too narrow, by our tests."], "caution": "Some of these results are doubtful; see the notes after them.", "values": {"gap_slope_with_pressure_meV_per_GPa": 51.6, "gap_slope_with_log_volume_eV": -0.77, "least_direct_gap_slope_with_log_volume_eV": -0.84, "hydrostatic_bulk_modulus_GPa": 14.8}, "structure": {"cell": {"a": 5.901, "b": 8.599, "c": 9.826, "alpha": 107.09, "beta": 105.01, "gamma": 101.02}, "sites": [["N", "2i", 0.3918, 0.6754, 0.1653], ["N", "2i", 0.3901, 0.0439, 0.1572], ["H", "2i", 0.1482, 0.5533, 0.3294], ["H", "2i", 0.1703, 0.1199, 0.6348], ["H", "2i", 0.1872, 0.7744, 0.3773], ["H", "2i", 0.253, 0.4455, 0.7252], ["H", "2i", 0.2403, 0.1131, 0.4686], ["H", "2i", 0.2831, 0.5526, 0.1001], ["H", "2i", 0.292, 0.4288, 0.55], ["H", "2i", 0.2874, 0.7561, 0.1518], ["H", "2i", 0.3495, 0.698, 0.509], ["H", "2i", 0.4037, 0.0311, 0.5962], ["H", "2i", 0.4663, 0.2997, 0.8763], ["H", "2i", 0.4759, 0.4283, 0.2789], ["Cd", "1a", 0, 0, 0], ["C", "2i", 0.2812, 0.679, 0.3893], ["C", "2i", 0.3186, 0.1313, 0.5877], ["C", "2i", 0.3875, 0.4471, 0.6671], ["C", "2i", 0.3999, 0.8919, 0.8137], ["C", "2i", 0.5059, 0.3054, 0.6705], ["S", "2i", 0.1078, 0.8014, 0.7656], ["Cl", "2i", 0.1496, 0.28, 0.9471]], "relaxed_in": "r²SCAN+rVV10", "starting_structure": "a measured one from the Crystallography Open Database"}, "ground_state": {"method": "r²SCAN+rVV10", "program": "dft", "energy_above_hull_meV_per_atom": 109, "band_gap_eV": 4.23, "magnetic_order": "none"}, "notes_on_the_results": {"notes": ["With 2% less and more volume (steps of 0.02 in ln V), and the shape and atoms relaxed, the pressure changes by +0.32 and −0.27 GPa, which is a bulk modulus of 14.8 GPa. Each 1% of volume changes a by 0.07%, b by 0.26% and c by 0.62%, and the angles too.", "The r²SCAN+rVV10 gap changes by +16 meV when squeezed and by −14 meV when stretched, so dE/d ln V is −0.77 eV and dE/dP is 51.6 meV per GPa.", "The least direct gap changes by +18 meV when squeezed and by −15 meV when stretched, so its dE/d ln V is −0.84 eV and its dE/dP is 56.8 meV per GPa.", "A slope of under 1 eV in the volume is within the method's error, so even its sign is unsure.", "The remaining notes are on the crystal's structure and ground state.", "Its volume ends 5% smaller than in the measured structure from which it began. The calculation leaves out thermal and zero-point expansion."]}, "run_times": {"this_property": ["r²SCAN+rVV10 relaxation in a fixed cell, 9 runs (43 atoms, 96 k-points): from 12 s (1 step) to 56 s (7 steps) on 16 vCPUs (AMD EPYC), summing to 6.1 min.", "r²SCAN+rVV10 single point with band energies, 3 runs (43 atoms, bands at 79 k-points): from 16 s (24 k-points) to 18 s (36 k-points) on 16 vCPUs (AMD EPYC), summing to 51 s.", "Together these used 1.9 vCPU-hours."]}}